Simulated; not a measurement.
{"step": "Al(C2H5)Br2* → Al(C2H5)Br* + Br*", "face": "D0₂₃-ZrAl₃(110)", "about": "Part of a network of reactions for the thermal atomic layer deposition of ZrAl3 on itself. The slab was cut from the crystal at rev-vdW-DF2's lattice (a = 4.007, c = 17.296 Å), and is 8.6 Å thick, with its lowest 57% of atoms held and Al outermost. In rev-vdW-DF2 it had the lowest surface energy of 26 endings of 5 low-index faces that aren't polar, each in its smallest cell, at chemical potentials midway between those of the film's equilibria with its two neighbouring solids. In rev-vdW-DF2's tests of this slab with Cl, CO and an adatom, a finer k-mesh than the energies' moved an energy of adsorption by up to 0.03 eV (1.9%), a wider cell (where the site was the same) by 0.01 eV (0.7%), and more held layers by 0.05 eV (3.6%), where the percentages are of those energies' mean size. The film is taken to be this form of the crystal, though it may grow in another, or be amorphous.", "method": "Plane-wave PAW DFT in our DFT code. rev-vdW-DF2 made the structures and vibrations, from starts that learned potentials proposed, and r²SCAN+rVV10, optB88-vdW and RPBE are single points on those structures. optB88-vdW is close kin to rev-vdW-DF2, so their agreement shows little, and RPBE has no dispersion, so it binds large fragments too weakly. A star marks what is adsorbed. Each fragment is alone in its cell on a clean face, where a film that grows is crowded and rough. Energies are electronic, with no zero-point energy unless they say so. The slab is Al66Zr18, with its lowest 48 atoms held, in a cell of 1.47 nm² by 27.5 Å, with a dipole correction. Its k-mesh is 2×2 shifted for structures and 3×3 shifted for energies, which are extrapolated from a Gaussian smearing of 0.2 eV. Each energy had a search for lower electronic states. rev-vdW-DF2's also tested for a magnet, and the other methods have spin only where it found one. Wavenumbers are with the slab held still, so by the reduced mass the stretch of a bond to one of its atoms is too low, by up to about half where that atom is much the lighter. Reactants and products are each at their lowest found, and apart, from runs that aren't among those timed here. Free molecules and solids were relaxed in rev-vdW-DF2 too, in cells and meshes of their own, and each method has one cutoff for them and the slab. Atoms count as bonded within 1.22 times the sum of their covalent radii plus 0.1 Å, and hollows of different stacking aren't told apart.", "search": "The learned potential PET-MAD began 18 scans and 40 guesses with the bonds half made, and refined the lowest, which it also tried at 24 other places. Another learned potential climbed from 32 copies of the lowest tops. DFT tried 4 of the lowest paths, and a lower one may exist. Moves between sites and conformers are taken to be faster than the step. One calculator jumped between all these structures, which is the likely cause of any warning on its trajectory's energy.", "known_errors": ["Against 15 barriers of small molecules on Ru, Rh, Ir and NiAl, derived from measurements (three are those of functionals that match molecular beams, one of them RPBE), the mean absolute error was 0.41 eV (46% of the mean size) in rev-vdW-DF2, 0.50 (55%) in r²SCAN+rVV10, 0.35 (39%) in optB88-vdW and 0.16 (18%) in RPBE. On average rev-vdW-DF2 put the 7 from the gas 0.56 eV (77%) too low, the 5 splittings on the surface 0.29 eV (31%) too low and the 3 recombinations 0.28 eV (22%) too high. In rev-vdW-DF2, 29 differences between them of over 0.2 eV (0.87 on average) were 58% off, and 86% had the right sign. So rev-vdW-DF2 missed our pass mark (0.2 eV and 25%, with differences under 50% off and 85% right in sign). RPBE met it. Trends between faces are barely tested. No measured case had a halogen, a precursor or a large ligand, or was on Mo or a silicide.", "In all 26 whole reactions that were checked against tabulated enthalpies (of metal halides, carbonyls and RuO₄), all four methods put the way from the gaseous precursor to the film too far uphill, by a mean 1.6 to 1.9 eV a molecule (47% to 57% of the mean size). Their spread doesn't show this error, and how it's shared among the steps is unknown.", "A random 162 steps were searched again on PET-MAD alone, about three times as hard and from another seed. In rev-vdW-DF2 its top was over 0.1 eV lower (about 14% of a typical barrier) in 24, and that much higher in 11. Only 10 of the lower ones were converged saddles that lead to the products, and those were at most 0.5 eV lower.", "As a test of the program alone, VASP made r²SCAN+rVV10 single points on the same structures for 1099 steps of smaller fragments without spin. Its barriers differed from our DFT code's by a mean 0.004 eV (0.6% of their mean size), and by at most 0.03."], "outcome": "The top is a saddle that was converged on DFT's forces, with a negative curvature along its mode. DFT relaxations from its two sides gave the structures before and after it. Those could stop at 0.05 eV/Å, so either may be a shelf and no true minimum.", "top_above_the_reactants_eV": {"rev-vdW-DF2": 0.03, "r²SCAN+rVV10": 0.05, "optB88-vdW": 0.04, "RPBE": 0.02, "range": "0.03 eV, of values near zero (0.02 eV without RPBE)"}, "top_above_the_free_molecule_eV": {"rev-vdW-DF2": -2.07, "r²SCAN+rVV10": -2.14, "optB88-vdW": -2.05, "RPBE": -1.07, "range": "1.07 eV, 58% of their mean size (0.09 eV without RPBE)", "signs": "agree"}, "reaction_energy_eV": {"rev-vdW-DF2": -0.08, "r²SCAN+rVV10": -0.08, "optB88-vdW": -0.06, "RPBE": -0.22, "range": "0.16 eV, 145% of their mean size (0.02 eV without RPBE)", "signs": "agree"}, "rates": {"about": "By transition-state theory, at kT/h over the highest in free energy of the top and the two sides, with no tunnelling, diffusion or count of equivalent paths. Where two fragments meet, a constant is per site, and is to be multiplied by both coverages. The adsorbate's atoms vibrate harmonically on a rigid slab, with imaginary modes and those under 50 cm⁻¹ raised to that, which understates the entropy of what is loosely bound.", "°C": [200, 300, 400], "forward": {"rev-vdW-DF2_zero_point_change_to_the_top_eV": -0.01, "rev-vdW-DF2_prefactor_over_the_top_at_300_°C_per_s": "3.0e+12", "log10_rate_constant_per_s": {"rev-vdW-DF2": [12.2, 12.3, 12.3], "r²SCAN+rVV10": [12.0, 12.1, 12.1], "optB88-vdW": [12.1, 12.2, 12.2], "RPBE": [12.3, 12.3, 12.4], "range": [0.3, 0.2, 0.3], "range_without_RPBE": [0.2, 0.2, 0.2]}}, "backward": {"rev-vdW-DF2_zero_point_change_to_the_top_eV": 0.0, "rev-vdW-DF2_prefactor_over_the_top_at_300_°C_per_s": "9.5e+11", "log10_rate_constant_per_s": {"rev-vdW-DF2": [10.8, 11.0, 11.2], "r²SCAN+rVV10": [10.6, 10.8, 11.0], "optB88-vdW": [11.0, 11.2, 11.3], "RPBE": [9.5, 9.9, 10.2], "range": [1.5, 1.3, 1.1], "range_without_RPBE": [0.4, 0.4, 0.3]}}, "from_the_gas": {"about": "Of an ideal gas that is trapped at every collision, and then either leaves or takes this step, on 15 sites a nm².", "collisions_per_site_and_s_at_10_Pa": [5500.0, 5000.0, 4600.0], "log10_chance_per_collision": {"rev-vdW-DF2": [0.0, 0.0, 0.0], "r²SCAN+rVV10": [0.0, 0.0, 0.0], "optB88-vdW": [0.0, 0.0, 0.0], "RPBE": [0.0, 0.0, 0.0], "range": [0.0, 0.0, 0.0], "range_without_RPBE": [0.0, 0.0, 0.0]}}}, "in_rev-vdW-DF2": {"apart": {"Al(C2H5)Br2*": "Al to 4 Al and 1 Zr; Br to 1 Al (×2)", "Al(C2H5)Br*": "Al to 4 Al and 1 Zr; Br to 1 Al", "Br*": "Br to 2 Al"}, "along_the_path": {"before": {"eV_against_the_top_on_the_structures_mesh": -0.03, "parting_Al1–Br3_Å": 2.69, "bonded": "Al to 4 Al and 1 Zr; Br to 1 Al (×2)"}, "top": {"eV_against_the_top_on_the_structures_mesh": 0.0, "parting_Al1–Br3_Å": 3.05, "bonded": "Al to 4 Al and 1 Zr; Br to 1 Al (×2)"}, "after": {"eV_against_the_top_on_the_structures_mesh": -0.11, "parting_Al1–Br3_Å": 3.89, "bonded": "Al to 4 Al and 1 Zr; Br to 1 Al; Br to 2 Al"}}, "at_the_top": {"bonds_to_the_slab_Å": {"Al1–Zr(s)": [2.85], "Al1–Al(s)": [2.92, 3.02, 3.06, 3.1], "Br2–Al(s)": [2.54], "Br3–Al(s)": [2.44]}, "own_bonds_Å": {"Al1–Br2": 2.54, "Al1–C4": 1.99, "C4–C7": 1.53}, "bader_charge_e": -1.17, "bader_charges_e": {"Al1": 1.12, "Br2": -0.82, "Br3": -0.77, "C4": -0.65, "C7": 0.02}, "work_function_eV": {"clean": 4.21, "with_it": 4.46}, "d_band_centre_of_the_bonded_atoms_when_clean_eV": 1.24, "largest_move_of_a_slab_atom_Å": 0.14, "wavenumbers_cm-1": "40i 34 40 51 70 74 93 120 137 150 176 219 250 269 569 604 891 928 976 1159 1203 1356 1384 1433 1451 2899 2906 2946 2963 2970", "structure_Å": "Al1 0.00 0.00 1.39; Br2 -0.42 2.32 2.34; Br3 2.89 0.15 2.34; C4 -0.48 -1.12 2.96; H5 -0.15 -0.58 3.86; H6 0.11 -2.05 2.93; C7 -1.98 -1.45 3.04; H8 -2.59 -0.54 3.09; H9 -2.31 -2.03 2.17; H10 -2.22 -2.05 3.94; Zr(s) 0.07 -0.12 -1.46; Al(s) 2.52 -0.64 0.05; Al(s) 0.58 -2.65 -0.03; Al(s) -2.55 0.41 -0.33; Al(s) -0.51 2.53 -0.18"}}, "notes": ["No barrier was sought between the gas and its adsorbed state."], "run_times": ["a search for a fragment's poses with the learned potential PET-MAD (94 atoms): 834 s on 16 vCPUs (Intel Xeon).", "a search for a step's saddles with the learned potential PET-MAD (94 atoms): 592 s on 16 vCPUs (Intel Xeon).", "rev-vdW-DF2 search for a saddle and its ends in our DFT code, with the learned potential PET-MAD choosing the steps, 2 runs (94 atoms): 241 to 1,294 s each on 16 vCPUs (AMD EPYC, Intel Xeon).", "rev-vdW-DF2 relaxation of a slab in our DFT code (84 atoms): 34 s on 16 vCPUs (Intel Xeon).", "rev-vdW-DF2 single point on a slab in our DFT code, with a search for lower electronic states, 3 runs (84 to 94 atoms): 20 to 343 s each on 16 vCPUs (AMD EPYC).", "r²SCAN+rVV10 single point on a slab in our DFT code, with a search for lower electronic states, 2 runs (84 to 94 atoms): 112 to 317 s each on 16 vCPUs (AMD EPYC, Intel Xeon).", "optB88-vdW single point on a slab in our DFT code, with a search for lower electronic states, 2 runs (84 to 94 atoms): 57 to 71 s each on 16 vCPUs (AMD EPYC).", "RPBE single point on a slab in our DFT code, with a search for lower electronic states, 2 runs (84 to 94 atoms): 30 s each on 16 vCPUs (AMD EPYC).", "searches for saddles and their ends with a learned potential, and not DFT (94 atoms): 24 s on one shared H100.", "rev-vdW-DF2 force constants of an adsorbate by finite differences in our DFT code, 2 runs (94 atoms): 828 to 893 s each on 16 vCPUs (Intel Xeon)."]}